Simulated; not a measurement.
{"formula": "Bi2NbO5F", "space_group": "Pca2_1", "property": "effective masses", "method": {"name": "r²SCAN without spin–orbit coupling or phonons, as the bare bands' conductivity masses, averaged over each edge's carriers at 300 K", "program": "The DFT code and BoltzTraP2 26.3.1", "known_error": "Without spin–orbit coupling, masses in compounds of Tl, Pb, Bi, Po or At can be far off, and in our tests on two lead chalcogenides were about four times the measured ones or more."}, "notes": ["A carrier's mass is the harmonic mean over directions.", "The distance to the next band is the least at one k-point, among the states within 0.1 eV of the edge.", "Spin–orbit coupling on its heavy atoms can change the masses markedly.", "Values are capped at 50 mₑ. A heavier mass is only rough, and the interpolation's noise can make it far too light.", "The remaining notes are on the crystal's structure and ground state.", "With spin–orbit coupling a gap in r²SCAN is usually too narrow, so it needn't be nearer the real one than the gap without."], "caution": "The crystal's structure or ground state is in some doubt; see the notes after the results.", "values": {"electron_mass_mₑ": 0.68, "electron_masses_by_direction_mₑ": {"along c": 0.44, "along a": 0.47, "along b": "over 50"}, "electron_density_of_states_mass_mₑ": 1.5, "effective_density_of_conduction_states_at_300_K_per_cm3": 4.8e+19, "conduction_bottom_at": "Γ", "distance_to_the_next_conduction_band_eV": 0.0, "hole_mass_mₑ": 2.8, "hole_masses_by_direction_mₑ": {"along c": 1.7, "along a": 2.2, "along b": "over 50"}, "hole_density_of_states_mass_mₑ": 3.4, "effective_density_of_valence_states_at_300_K_per_cm3": 1.6e+20, "valence_top_at": "Γ", "distance_to_the_next_valence_band_eV": 0.02}, "structure": {"cell": {"a": 5.422, "b": 16.678, "c": 5.421}, "sites": [["Bi", "4a", 0.0035, 0.0757, 0], ["Bi", "4a", 0.0241, 0.5769, 0.463], ["Nb", "4a", 0.0099, 0.7495, 0.0049], ["O", "4a", 0.0726, 0.6399, 0.0295], ["O", "4a", 0.2129, 0.7818, 0.3066], ["O", "4a", 0.219, 0.2495, 0.2388], ["O", "4a", 0.2397, 0.5005, 0.733], ["O", "4a", 0.2486, 0.9963, 0.7582], ["F", "4a", 0.0476, 0.1205, 0.5166]], "relaxed_in": "r²SCAN", "starting_structure": "a calculated one from the Alexandria database"}, "ground_state": {"method": "r²SCAN", "program": "dft", "energy_above_hull_meV_per_atom": 0, "magnetic_order": "none"}, "notes_on_the_results": {"notes": ["Electrons, whose edge lies at Γ: 0.44 mₑ along c, 0.47 along a and 540 along b, with a harmonic mean of 0.68. Their density-of-states mass, with all bands and valleys, is 1.54 mₑ. At the edge's own wavevector, the next band lies 0.01 eV higher. Among the states within 0.1 eV of the edge, that vertical distance falls to zero.", "Holes, whose edge lies at Γ: 1.66 mₑ along c, 2.23 along a and 270 along b, with a harmonic mean of 2.84. Their density-of-states mass, with all bands and valleys, is 3.37 mₑ. At the edge's own wavevector, the next band lies 0.03 eV lower. Among the states within 0.1 eV of the edge, that vertical distance falls to about 0.02 eV.", "The remaining notes are on the crystal's structure and ground state.", "The ground state's band edges weren't searched for again with spin–orbit coupling, so its gap with that may be too wide.", "Without spin–orbit coupling, a wide gap in r²SCAN of an oxide of Bi is typically within about 10% of the measured edge of absorption."]}, "run_times": {"this_property": ["r²SCAN single point with band energies, 6 runs (36 atoms, 18 k-points): from 35 s (bands at 33 k-points) to 3.6 min (bands at 320 k-points) on 16 vCPUs (AMD EPYC), summing to 11 min.", "BoltzTraP2, band interpolation and Boltzmann transport (36 atoms, 6 bands, 311 irreducible k-points): 6 s on 4 vCPUs (AMD EPYC).", "Together these used 2.8 vCPU-hours."]}}